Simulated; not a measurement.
{"formula": "Cu3SnF8", "space_group": "C222", "property": "Mössbauer parameters", "of": {"nucleus": "119Sn"}, "method": {"name": "r²SCAN", "program": "dft", "known_error": "In our tests its isomer shifts missed 27 measured ones by 0.12 mm/s on average, and its splittings were typically a quarter off, and too large for tin(II)."}, "notes": ["The parameters are for atoms at rest. Velocities are for the γ ray of 23.87 keV. They are calculated without the U, on the structure and in the magnetic order that r²SCAN+U gave. The splitting has the sign of eQVzz, for the excited level's tabulated quadrupole moment Q of −132 mb (Stone, IAEA, INDC(NDS)-0833, 2021).", "The hyperfine field rests on the calculated magnetic order, leaves out its orbital and dipolar parts, and isn't given as a value. At Sb in Pd₂MnSb it was 15% too large (Phys. Rev. C 13, OSTI 7362589).", "The isomer shift is against CaSnO₃ or SnO₂, from the density at the nucleus by a straight line that is fitted to the measured shifts of 27 sites. How well it ranks similar crystals hasn't been tested.", "Spin–orbit coupling is left out, which can move the gradients at and beside Sn. In our tests it moved some heavy elements' by next to nothing, and Bi's in Bi₂Se₃ by over half.", "The gradients are those of the magnetic state, whose order, uneven filling of the orbitals or slight distortion can give a site a gradient or an asymmetry that the structure's symmetry forbids.", "The remaining notes are on the crystal's structure and ground state.", "r²SCAN+U can choose the wrong magnetic order, or give one to a crystal that really has none."], "caution": "The crystal's structure or ground state is in some doubt; see the notes after the results.", "structure": {"cell": {"a": 5.45, "b": 10.132, "c": 6.373}, "sites": [["Cu", "2a", 0, 0, 0], ["Cu", "4k", 0.25, 0.25, 0.7751], ["Sn", "2d", 0, 0, 0.5], ["F", "4g", 0, 0.1855, 0], ["F", "4h", 0, 0.1962, 0.5], ["F", "8l", 0.2561, 0.4882, 0.7288]], "relaxed_in": "r²SCAN+U (U = 3 eV on Cu)", "starting_structure": "a calculated one from the Alexandria database"}, "values": {"sites": {"Sn": {"isomer_shift_mm_per_s": -0.15, "quadrupole_splitting_mm_per_s": 0.36, "Vzz_1e21_V_per_m2": -4.37, "asymmetry": 0.21, "Vzz_axis": "along c", "contact_hyperfine_field_T": null}}}, "ground_state": {"method": "r²SCAN+U", "program": "dft", "energy_above_hull_meV_per_atom": 142, "magnetic_order": "ferromagnetic"}, "notes_on_the_results": {"notes": ["At Sn the calculation gives a contact hyperfine field of −10.9 T, counted as positive along the crystal's net spin moment.", "By Löwdin's projections, Sn's valence shell holds 0.74 s and 1.23 p electrons, of which the p orbital along the axis of Vzz holds 0.43 electrons, and the two across it 0.40 each on average. These counts move charge from anions to cations, so they compare only between sites with like neighbours, and to about 0.03 electron. In our tests an imbalance of under 0.2 electron followed the gradient poorly. In a few test crystals an s electron was worth about +3.6 mm/s of shift, and a p electron −0.4.", "The remaining notes are on the crystal's structure and ground state.", "The lowest calculated mixture of competing phases rests on the fitted energy of Cu, with which that metal's compounds are usually off by 0.1 eV for each of its atoms, and seldom by over 0.3. Alloys and other metal-rich compounds of Cu are left out in r²SCAN+U, and one of them might lower the mixture.", "The electrons with a U may settle in several states, and this is the lowest that a search found in this cell.", "The ground state's Fermi level lies about 0.1 eV below a gap of about 0.7 eV, with 1 hole between them for every 12 atoms.", "The crystal comes out as a metal with its U, which suits insulators: a U favours moments, and an order of charges or orbitals that would open a gap can be missed."]}, "run_times": {"this_property": ["r²SCAN single point (12 atoms, 72 k-points, spin-polarised): 54 s on 4 vCPUs (AMD EPYC).", "r²SCAN single point, 2 runs (12 atoms, 480 k-points, spin-polarised): 67 to 81 s each on 16 vCPUs (AMD EPYC).", "r²SCAN single point with electric field gradients, 2 runs (12 atoms, spin-polarised): 77 s (480 k-points) and 2.1 min (1,152 k-points) on 16 vCPUs (AMD EPYC).", "Together these used 97 vCPU-minutes."]}}